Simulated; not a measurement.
{"series": "Interstitial Cl at the interface, for amorphous Al₂O₃ between electrodes, by the electrode", "what_changes": "the electrode", "about": "These values are gathered from the members' own records, and the series may have further members that aren't given here. A pair of members is compared in the methods that have both. The methods disagree on it if two put it in opposite orders, each by more than any stated margin, and it's otherwise too close to tell if one is within that margin. Signs are counted likewise. A percentage is null where the mean size is within the margin. Agreement between methods doesn't show that they're right.", "quantities": [{"quantity": "the formation energy at the electrode's Fermi level, with atoms from their elements, in eV", "methods_and_checks": ["Plane-wave PAW DFT, with waves that fade out about a cutoff of 510 eV and end at 561, a shifted 2×2×1 k-mesh and 0.2 eV of Gaussian smearing, extrapolated to none. The meta-GGA r²SCAN relaxed all the atoms, and so did the screened hybrid HSE06 for a defect that was put over 3.5 Å into the oxide. The other values, with the meta-GGA LAK's and the GGA PBEsol's, are single points on r²SCAN's structures. Each functional's last run had a search for lower electronic states, and a free spin unless a note says otherwise. A hybrid gives the oxide the widest gap of these, and is the least suited to the metal. Against 10 measured barriers for electrons, in stacks with stoichiometric interfaces, HSE06 was 1.34 eV off on average (42% of their size), mostly too low. That failed our check, as it did no better between like cases than predicting no change. Against 8 measured barriers for electrons, in stacks with oxidised interfaces, HSE06 was 0.80 eV off on average (25% of their size), mostly too low. That failed our check, as it did no better between like cases than predicting no change. A defect's shift of the barrier had the measured sign in 9 of 9 cases in HSE06, as a median over sites, though 7 of those medians were under 0.1 eV. No formation energy or size of a shift was checked. The members also differ in their sites' own bonding. Each stack has its own density, of 6 to 11 × 10¹³ defects per cm², and no energy is corrected to a lone defect."], "members": [{"member": "Mo(110) with 6.2 more O per nm², 2.2 Å from the electrode's outer plane at interface 1", "note": "In r²SCAN O165 has left its site, 1.2 Å from the electrode's outer plane at interface 1, for a place 2.4 Å away and 1.4 Å from the electrode's outer plane at interface 1. So the values are of the defect together with that rearrangement. The barrier's shift is this form's, and not the defect's in general. In r²SCAN another form, in which no atom has left its site, is 0.28 eV higher, and at this cell's density shifts it by +0.02 eV instead of +0.37. ", "HSE06": -1.16, "LAK": -1.04, "r²SCAN": -1.34, "PBEsol": -1.46}, {"member": "Mo(110), 2.6 Å from the electrode's outer plane at interface 1", "HSE06": -1.53, "LAK": -1.57, "r²SCAN": -1.79, "PBEsol": -1.85}, {"member": "Ru(0001), 2.0 Å from the electrode's outer plane at interface 1", "note": "With a free spin HSE06 makes a false magnet of this electrode (0.30 μB on its average atom), so its values here have no spin. ", "HSE06": -2.54, "LAK": -2.46, "r²SCAN": -2.59, "PBEsol": -2.52}], "agreement": {"margin": 0.05, "all methods": {"on_each_member's_sign": {"agree": 3, "disagree": 0}, "on_each_pair's_order": {"agree": 3, "disagree": 0}}, "LAK against HSE06": {"on_each_member's_sign": {"agree": 3, "disagree": 0}, "on_each_pair's_order": {"agree": 3, "disagree": 0}, "mean_difference": 0.0533, "mean_absolute_difference_as_percent_of_the_mean_size": 4.6, "mean_absolute_difference_in_changes_between_members_as_percent_of_their_mean_size": 11.6}, "r²SCAN against HSE06": {"on_each_member's_sign": {"agree": 3, "disagree": 0}, "on_each_pair's_order": {"agree": 3, "disagree": 0}, "mean_difference": -0.163, "mean_absolute_difference_as_percent_of_the_mean_size": 9.4, "mean_absolute_difference_in_changes_between_members_as_percent_of_their_mean_size": 15.2}, "PBEsol against HSE06": {"on_each_member's_sign": {"agree": 3, "disagree": 0}, "on_each_pair's_order": {"agree": 3, "disagree": 0}, "mean_difference": -0.2, "mean_absolute_difference_as_percent_of_the_mean_size": 12.2, "mean_absolute_difference_in_changes_between_members_as_percent_of_their_mean_size": 24.6}}}, {"quantity": "the shift of the electron barrier at the nearer interface, scaled in proportion to 10¹⁴ defects per cm², in eV", "methods_and_checks": ["Plane-wave PAW DFT, with waves that fade out about a cutoff of 510 eV and end at 561, a shifted 2×2×1 k-mesh and 0.2 eV of Gaussian smearing, extrapolated to none. The meta-GGA r²SCAN relaxed all the atoms, and so did the screened hybrid HSE06 for a defect that was put over 3.5 Å into the oxide. The other values, with the meta-GGA LAK's and the GGA PBEsol's, are single points on r²SCAN's structures. Each functional's last run had a search for lower electronic states, and a free spin unless a note says otherwise. A hybrid gives the oxide the widest gap of these, and is the least suited to the metal. Against 10 measured barriers for electrons, in stacks with stoichiometric interfaces, HSE06 was 1.34 eV off on average (42% of their size), mostly too low. That failed our check, as it did no better between like cases than predicting no change. Against 8 measured barriers for electrons, in stacks with oxidised interfaces, HSE06 was 0.80 eV off on average (25% of their size), mostly too low. That failed our check, as it did no better between like cases than predicting no change. A defect's shift of the barrier had the measured sign in 9 of 9 cases in HSE06, as a median over sites, though 7 of those medians were under 0.1 eV. No formation energy or size of a shift was checked. The members also differ in their sites' own bonding. Each stack has its own density, of 6 to 11 × 10¹³ defects per cm², and no energy is corrected to a lone defect."], "members": [{"member": "Mo(110) with 6.2 more O per nm², 2.2 Å from the electrode's outer plane at interface 1", "note": "In r²SCAN O165 has left its site, 1.2 Å from the electrode's outer plane at interface 1, for a place 2.4 Å away and 1.4 Å from the electrode's outer plane at interface 1. So the values are of the defect together with that rearrangement. The barrier's shift is this form's, and not the defect's in general. In r²SCAN another form, in which no atom has left its site, is 0.28 eV higher, and at this cell's density shifts it by +0.02 eV instead of +0.37. ", "HSE06": 0.43, "LAK": 0.42, "r²SCAN": 0.42, "PBEsol": 0.38}, {"member": "Mo(110), 2.6 Å from the electrode's outer plane at interface 1", "HSE06": 0.24, "LAK": 0.24, "r²SCAN": 0.22, "PBEsol": 0.19}, {"member": "Ru(0001), 2.0 Å from the electrode's outer plane at interface 1", "note": "With a free spin HSE06 makes a false magnet of this electrode (0.30 μB on its average atom), so its values here have no spin. ", "HSE06": 0.0, "LAK": 0.01, "r²SCAN": -0.01, "PBEsol": -0.03}], "agreement": {"margin": 0.02, "all methods": {"on_each_member's_sign": {"agree": 2, "disagree": 0, "too_close_to_tell": 1}, "on_each_pair's_order": {"agree": 3, "disagree": 0}}, "LAK against HSE06": {"on_each_member's_sign": {"agree": 2, "disagree": 0, "too_close_to_tell": 1}, "on_each_pair's_order": {"agree": 3, "disagree": 0}, "mean_difference": 0.0, "mean_absolute_difference_as_percent_of_the_mean_size": 3.0, "mean_absolute_difference_in_changes_between_members_as_percent_of_their_mean_size": 4.7}, "r²SCAN against HSE06": {"on_each_member's_sign": {"agree": 2, "disagree": 0, "too_close_to_tell": 1}, "on_each_pair's_order": {"agree": 3, "disagree": 0}, "mean_difference": -0.0133, "mean_absolute_difference_as_percent_of_the_mean_size": 6.0, "mean_absolute_difference_in_changes_between_members_as_percent_of_their_mean_size": 2.3}, "PBEsol against HSE06": {"on_each_member's_sign": {"agree": 2, "disagree": 0, "too_close_to_tell": 1}, "on_each_pair's_order": {"agree": 3, "disagree": 0}, "mean_difference": -0.0433, "mean_absolute_difference_as_percent_of_the_mean_size": 19.4, "mean_absolute_difference_in_changes_between_members_as_percent_of_their_mean_size": 4.7}}}]}